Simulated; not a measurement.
{"formula": "Fe2(TeO3)3", "space_group": "Pnma", "property": "relaxed structure and formation energy", "method": {"name": "r²SCAN+U (U = 2.5 eV on Fe)", "program": "our DFT code", "known_error": "On oxides and halides with a U in our tests, it missed measured formation enthalpies by 0.03 eV per atom and volumes by 1% on average. Its competing phases and elements may have used any of our builds. Put on one zero, their energies agreed within 0.13 meV per atom in nine of ten, but about one magnetic run in fifty ended in another state."}, "notes": ["A learned potential took the relaxation's first steps, and DFT finished it. No distortion of lower symmetry was looked for, except any that an order of spins or orbitals brings, so the crystal may be unstable against one.", "The values with spin–orbit coupling rest on a further run, with no atom moved and the spins started along c. All the others leave it out. In our tests on six compounds, our DFT code and VASP differed by 0.01 eV per atom on average in the coupling's effect on the formation energy.", "The hull is built from a list of measured and predicted phases of these elements, in the same method. Most of those were relaxed by a learned potential and then loosely by DFT, which in a few left the potential's cell as it was.", "The energies of the metals with a U, and of O₂, F₂ and Cl₂, each have a shift that is fitted to measured formation enthalpies.", "A label such as Te1 counts that element's sites, in the structure's order.", "A crystal with this formula and space group has been made, but this one began from another, predicted structure, and needn't have the same arrangement of atoms.", "The formation energy is relative to Fe's fitted energy, trigonal Te and O₂'s fitted energy.", "The relaxed crystal is itself among the listed phases, one from the Materials Project.", "In our tests on oxides, the gap in r²SCAN with a U missed measured ones by 0.5 eV on average, and was about as often too wide as too narrow.", "r²SCAN+U can choose the wrong magnetic order, or give one to a crystal that really has none."], "values": {"formation_energy_eV_per_atom": -1.352, "energy_above_hull_meV_per_atom": 1, "band_gap_eV": 2.25, "gap_is_direct": true, "least_direct_gap_eV": 2.25, "density_g_per_cm3": 5.7, "volume_Å3_per_atom": 13.28, "magnetic_order": "antiferromagnetic", "kind_of_order_is_decided_in_this_method": true, "net_moment_μB_per_formula_unit": 0.0, "formation_energy_with_spin_orbit_eV_per_atom": -1.339, "band_gap_with_spin_orbit_eV": 2.23, "dimensions_of_bonding": 3, "is_polar": false, "nearest_neighbours_Å": {"Te–O": 1.91, "Fe–O": 1.99}, "neighbours": {"Fe": "6 O at 1.99 to 2.22 Å [FeO₆ octahedron, uneven bonds, angles 75 to 103°]", "Te1": "3 O (1 at 1.91 and 2 at 1.92 Å) [TeO₃ trigonal pyramid]", "Te2": "4 O (3 at 1.91 to 1.97 and 1 at 2.44 Å) [TeO₃ trigonal pyramid]", "O1": "1 Te at 1.91 Å", "O2 and O4": "1 Te at 1.95 to 1.97 Å and 2 Fe at 2.00 to 2.22 Å", "O3": "1 Te at 1.91 Å and 1 Fe at 1.99 Å (Te–O–Fe 106°)", "O5": "2 Te at 1.92 and 2.44 Å and 1 Fe at 2.08 Å"}, "shortest_distances_of_other_pairs_Å": {"Fe–Fe": 3.59}, "lowest_mixture_of_other_formulas": [{"formula": "Fe2Te4O11", "space_group": "P2_1/c", "share_of_atoms": 0.911, "formation_energy_eV_per_atom": -1.319, "structure_is_from": "the Materials Project"}, {"formula": "Fe2O3", "space_group": "R-3c", "share_of_atoms": 0.089, "formation_energy_eV_per_atom": -1.703, "structure_is_from": "the Materials Project"}], "energy_above_that_mixture_meV_per_atom": 1}, "structure": {"cell": {"a": 7.875, "b": 17.815, "c": 5.299}, "sites": [["Fe", "8d", 0.2016, 0.0646, 0.2057], ["Te", "4c", 0.1612, 0.25, 0.2772], ["Te", "8d", 0.1173, 0.6259, 0.1855], ["O", "4c", 0.3715, 0.25, 0.4579], ["O", "8d", 0.045, 0.5708, 0.8868], ["O", "8d", 0.1662, 0.1226, 0.5233], ["O", "8d", 0.1846, 0.5356, 0.3758], ["O", "8d", 0.2224, 0.1709, 0.0487]], "relaxed_in": "r²SCAN+U (U = 2.5 eV on Fe)", "before_relaxation": {"source": "a calculated one from the Materials Project", "space_group": "Pnma", "cell": {"a": 7.936, "b": 18.022, "c": 5.353}, "sites": [["Fe", "8d", 0.1991, 0.0648, 0.208], ["Te", "4c", 0.1622, 0.25, 0.2761], ["Te", "8d", 0.1184, 0.6263, 0.188], ["O", "4c", 0.3734, 0.25, 0.459], ["O", "8d", 0.0464, 0.5712, 0.8902], ["O", "8d", 0.1631, 0.1233, 0.5243], ["O", "8d", 0.1841, 0.536, 0.3771], ["O", "8d", 0.2231, 0.1706, 0.048]]}}, "notes_on_the_results": {"notes": ["Through its 6 O, Fe shares edges with 2 Te, and corners with 4 Fe (Fe–O–Fe 126 to 140°) and 3 Te. Through its 3 O, Te1 shares corners with 2 Fe and 2 Te (Te–O–Te 150°). Through its 4 O, Te2 shares edges with 2 Fe, and corners with 2 Fe and 1 Te (Te–O–Te 150°).", "Another structure of this formula, one from the Materials Project in space group Pnma too, lies 4 meV per atom above the crystal, which counts as a tie, and its volume is about 8% larger.", "Occupations of the d shells' natural orbitals, out of 1 for each spin, with U = 2.5 eV on Fe: Fe, majority 1.00 × 3, 0.99 × 2 and minority 0.25, 0.24, 0.10, 0.09, 0.08.", "The band gap is direct, at Γ. The conduction bands are as low at a point near k = (0, 0.16, 0.15), to within 0.01 eV. Here k is in the reciprocal axes of the conventional cell."]}, "run_times": {"relaxation_and_ground_state": ["The learned potential PET-OMat, first guess at the structure, which DFT may not use (56 atoms): 8 s on 4 vCPUs (Intel Xeon).", "Our DFT code, r²SCAN+U single point, 35 runs (spin-polarised): from 11 s (56 atoms, 8 k-points, light settings) to 68 s (56 atoms, 64 k-points) on 16 vCPUs, summing to 15 min.", "Our DFT code, r²SCAN+U single point (56 atoms, 8 k-points, light settings): 27 s on 4 vCPUs (Intel Xeon).", "Our DFT code, r²SCAN+U relaxation, 2 runs (56 atoms, 12 k-points, spin-polarised): 48 s (6 steps) and 75 s (9 steps) on 16 vCPUs (Intel Xeon).", "Our DFT code, r²SCAN+U single point with band energies, 4 runs (56 atoms, spin-polarised): from 44 s (12 k-points, bands at 16 k-points) to 2.5 min (64 k-points, bands at 44 k-points) on 16 vCPUs (Intel Xeon), summing to 5.9 min.", "Our DFT code, r²SCAN+U+SOC single point with band energies (56 atoms, 12 k-points, bands at 16 k-points): 2.4 min on 16 vCPUs (Intel Xeon).", "Together these used 6.7 vCPU-hours."]}}